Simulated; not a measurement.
{"formula": "Ba2InIrO6", "space_group": "C2/m", "property": "infrared spectrum", "method": {"name": "PBEsol+U (U = 2.5 eV on Ir), from the harmonic vibrations at Γ and the Born charges", "program": "dft", "known_error": "In our tests of r²SCAN on 200 measured infrared and Raman lines of 41 crystals, half of the frequencies were within 1.6% and nine in ten within 7%, soft ones worst, but no intensity was compared with a measurement; none of those tests was on a magnet or was in PBEsol+U."}, "notes": ["By symmetry, the optical modes are 25Ag + 17Bg, seen in Raman spectra alone; and 18Au + 27Bu, seen in infrared spectra alone.", "Only a few kinds of bond are examined in naming a mode's motion, so it may also stretch others.", "The lines are at their harmonic, transverse frequencies, and a negative one is imaginary. Stability away from Γ wasn't calculated. Intensities are areas, averaged over directions and for a mole of the formula as it's written. A relative one has the largest as 100, and is null where symmetry forbids the line. Brackets give the direction of the field that is absorbed. Only the main shares of the kinetic energy are given.", "The remaining notes are on the crystal's structure and ground state.", "A real form can lie above another if it is made at high pressure or temperature. DFT can also misrank two forms, as r²SCAN puts rutile above anatase, and hcp Co above bcc.", "With spin–orbit coupling a gap in r²SCAN is usually too narrow, so it needn't be nearer the real one than the gap without.", "The magnetic orders were compared without spin–orbit coupling, which is strong on Ir, and can change which is lowest.", "r²SCAN can choose the wrong magnetic order, or give one to a crystal that really has none."], "caution": "Some of these results are doubtful; see the notes after them.", "structure": {"cell": {"a": 10.168, "b": 5.855, "c": 14.577, "beta": 90.35}, "sites": [["Ba", "4i", 0.0037, 0, 0.758], ["Ba", "4i", 0.3327, 0, 0.9085], ["Ba", "4i", 0.3412, 0, 0.5999], ["In", "2a", 0, 0, 0], ["In", "4i", 0.325, 0, 0.3513], ["Ir", "2c", 0, 0, 0.5], ["Ir", "4i", 0.3354, 0, 0.1587], ["O", "4i", 0.1304, 0, 0.3994], ["O", "4i", 0.1779, 0, 0.0791], ["O", "4i", 0.4843, 0, 0.2492], ["O", "8j", 0.0796, 0.2578, 0.9131], ["O", "8j", 0.1021, 0.2384, 0.5626], ["O", "8j", 0.2435, 0.2682, 0.7597]], "relaxed_in": "r²SCAN", "starting_structure": "a measured one from the Crystallography Open Database"}, "values": {"infrared_active_lines": 45, "strongest_line_cm-1": null, "as_calculated_for_the_unstable_structure": {"strongest_line_cm-1": 580, "its_intensity_km_per_mol": 1728, "total_intensity_km_per_mol": 9530, "highest_polar_longitudinal_frequency_cm-1": 694, "lines": [{"frequency_cm-1": -89, "symmetry": "Bg", "relative_intensity": null, "raman_active": true, "kinetic_energy": "O 96%"}, {"frequency_cm-1": 23, "symmetry": "Bg", "relative_intensity": null, "raman_active": true, "kinetic_energy": "O 80%"}, {"frequency_cm-1": 31, "symmetry": "Au (∥ b)", "relative_intensity": 1, "raman_active": false, "kinetic_energy": "Ba 32%, Ir 26%, O 24%"}, {"frequency_cm-1": 41, "symmetry": "Bu (⊥ b)", "relative_intensity": 1, "raman_active": false, "kinetic_energy": "Ba 41%, Ir 22%, O 20%"}, {"frequency_cm-1": 46, "symmetry": "Bg", "relative_intensity": null, "raman_active": true, "kinetic_energy": "Ba 51%, O 32%"}, {"frequency_cm-1": 55, "symmetry": "Ag", "relative_intensity": null, "raman_active": true, "kinetic_energy": "Ba 76%"}, {"frequency_cm-1": 63, "symmetry": "Ag", "relative_intensity": null, "raman_active": true, "kinetic_energy": "Ba 67%, O 22%"}, {"frequency_cm-1": 64, "symmetry": "Bg", "relative_intensity": null, "raman_active": true, "kinetic_energy": "O 97%"}, {"frequency_cm-1": 68, "symmetry": "Bu (⊥ b)", "relative_intensity": 1, "raman_active": false, "kinetic_energy": "Ba 85%"}, {"frequency_cm-1": 81, "symmetry": "Bu (⊥ b)", "relative_intensity": 0, "raman_active": false, "kinetic_energy": "Ba 90%"}, {"frequency_cm-1": 82, "symmetry": "Bu (⊥ b)", "relative_intensity": 7, "raman_active": false, "kinetic_energy": "Ba 68%, Ir 17%"}, {"frequency_cm-1": 82, "symmetry": "Ag", "relative_intensity": null, "raman_active": true, "kinetic_energy": "Ba 85%"}, {"frequency_cm-1": 82, "symmetry": "Bg", "relative_intensity": null, "raman_active": true, "kinetic_energy": "Ba 79%"}, {"frequency_cm-1": 84, "symmetry": "Ag", "relative_intensity": null, "raman_active": true, "kinetic_energy": "Ba 65%, O 18%"}, {"frequency_cm-1": 88, "symmetry": "Ag", "relative_intensity": null, "raman_active": true, "kinetic_energy": "Ba 93%"}, {"frequency_cm-1": 90, "symmetry": "Au (∥ b)", "relative_intensity": 0, "raman_active": false, "kinetic_energy": "Ba 88%"}, {"frequency_cm-1": 100, "symmetry": "Bg", "relative_intensity": null, "raman_active": true, "kinetic_energy": "Ba 93%"}, {"frequency_cm-1": 101, "symmetry": "Au (∥ b)", "relative_intensity": 8, "raman_active": false, "kinetic_energy": "O 72%, Ba 25%"}, {"frequency_cm-1": 105, "symmetry": "Au (∥ b)", "relative_intensity": 7, "raman_active": false, "kinetic_energy": "Ba 62%, O 17%"}, {"frequency_cm-1": 107, "symmetry": "Bu (⊥ b)", "relative_intensity": 6, "raman_active": false, "kinetic_energy": "Ba 73%"}, {"frequency_cm-1": 108, "symmetry": "Ag", "relative_intensity": null, "raman_active": true, "kinetic_energy": "Ba 70%, O 22%"}, {"frequency_cm-1": 110, "symmetry": "Bu (⊥ b)", "relative_intensity": 2, "raman_active": false, "kinetic_energy": "Ba 66%, Ir 19%"}, {"frequency_cm-1": 113, "symmetry": "Au (∥ b)", "relative_intensity": 2, "raman_active": false, "kinetic_energy": "Ba 42%, O 32%, Ir 18%"}, {"frequency_cm-1": 115, "symmetry": "Ag", "relative_intensity": null, "raman_active": true, "kinetic_energy": "Ba 79%"}, {"frequency_cm-1": 119, "symmetry": "Bu (⊥ b)", "relative_intensity": 7, "raman_active": false, "kinetic_energy": "Ba 63%, Ir 18%"}, {"frequency_cm-1": 122, "symmetry": "Bg", "relative_intensity": null, "raman_active": true, "kinetic_energy": "Ba 47%, O 27%, Ir 25%"}, {"frequency_cm-1": 123, "symmetry": "Ag", "relative_intensity": null, "raman_active": true, "kinetic_energy": "Ir 38%, In 24%, Ba 20%"}, {"frequency_cm-1": 132, "symmetry": "Ag", "relative_intensity": null, "raman_active": true, "kinetic_energy": "O 38%, Ir 31%, Ba 21%"}, {"frequency_cm-1": 141, "symmetry": "Au (∥ b)", "relative_intensity": 16, "raman_active": false, "kinetic_energy": "O 70%, Ir 16%"}, {"frequency_cm-1": 142, "symmetry": "Bu (⊥ b)", "relative_intensity": 0, "raman_active": false, "kinetic_energy": "Ir 59%, In 24%"}, {"frequency_cm-1": 142, "symmetry": "Bg", "relative_intensity": null, "raman_active": true, "kinetic_energy": "O 45%, In 32%"}, {"frequency_cm-1": 152, "symmetry": "Bu (⊥ b)", "relative_intensity": 4, "raman_active": false, "kinetic_energy": "O 62%"}, {"frequency_cm-1": 174, "symmetry": "Ag", "relative_intensity": null, "raman_active": true, "kinetic_energy": "In 62%, O 19%"}, {"frequency_cm-1": 176, "symmetry": "Au (∥ b)", "relative_intensity": 1, "raman_active": false, "kinetic_energy": "In 49%, O 45%"}, {"frequency_cm-1": 178, "symmetry": "Bu (⊥ b)", "relative_intensity": 5, "raman_active": false, "kinetic_energy": "In 50%, O 38%"}, {"frequency_cm-1": 179, "symmetry": "Bg", "relative_intensity": null, "raman_active": true, "kinetic_energy": "In 43%, O 42%"}, {"frequency_cm-1": 185, "symmetry": "Bu (⊥ b)", "relative_intensity": 19, "raman_active": false, "kinetic_energy": "In 60%, O 37%"}, {"frequency_cm-1": 194, "symmetry": "Ag", "relative_intensity": null, "raman_active": true, "kinetic_energy": "O 63%, Ir 20%"}, {"frequency_cm-1": 195, "symmetry": "Bg", "relative_intensity": null, "raman_active": true, "kinetic_energy": "O 97%"}, {"frequency_cm-1": 196, "symmetry": "Au (∥ b)", "relative_intensity": 4, "raman_active": false, "kinetic_energy": "O 72%, In 22%"}, {"frequency_cm-1": 201, "symmetry": "Au (∥ b)", "relative_intensity": 3, "raman_active": false, "kinetic_energy": "O 69%, In 26%"}, {"frequency_cm-1": 205, "symmetry": "Au (∥ b)", "relative_intensity": 0, "raman_active": false, "kinetic_energy": "O 64%, In 22%"}, {"frequency_cm-1": 206, "symmetry": "Bu (⊥ b)", "relative_intensity": 4, "raman_active": false, "kinetic_energy": "In 67%, Ir 20%"}, {"frequency_cm-1": 215, "symmetry": "Bu (⊥ b)", "relative_intensity": 4, "raman_active": false, "kinetic_energy": "O 64%, In 20%"}, {"frequency_cm-1": 222, "symmetry": "Au (∥ b)", "relative_intensity": 3, "raman_active": false, "kinetic_energy": "O 97%"}, {"frequency_cm-1": 226, "symmetry": "Bu (⊥ b)", "relative_intensity": 23, "raman_active": false, "kinetic_energy": "In 62%, O 21%, Ir 17%"}, {"frequency_cm-1": 240, "symmetry": "Ag", "relative_intensity": null, "raman_active": true, "kinetic_energy": "In 50%, O 33%, Ir 16%"}, {"frequency_cm-1": 248, "symmetry": "Au (∥ b)", "relative_intensity": 0, "raman_active": false, "kinetic_energy": "O 94%"}, {"frequency_cm-1": 269, "symmetry": "Bu (⊥ b)", "relative_intensity": 11, "raman_active": false, "kinetic_energy": "O 68%, Ir 24%"}, {"frequency_cm-1": 272, "symmetry": "Ag", "relative_intensity": null, "raman_active": true, "kinetic_energy": "O 94%"}, {"frequency_cm-1": 274, "symmetry": "Bg", "relative_intensity": null, "raman_active": true, "kinetic_energy": "O 98%"}, {"frequency_cm-1": 280, "symmetry": "Au (∥ b)", "relative_intensity": 12, "raman_active": false, "kinetic_energy": "O 57%, Ir 39%"}, {"frequency_cm-1": 284, "symmetry": "Bg", "relative_intensity": null, "raman_active": true, "kinetic_energy": "O 97%"}, {"frequency_cm-1": 299, "symmetry": "Bu (⊥ b)", "relative_intensity": 13, "raman_active": false, "kinetic_energy": "O 78%, Ir 19%"}, {"frequency_cm-1": 306, "symmetry": "Ag", "relative_intensity": null, "raman_active": true, "kinetic_energy": "O 97%"}, {"frequency_cm-1": 312, "symmetry": "Bg", "relative_intensity": null, "raman_active": true, "kinetic_energy": "O 93%"}, {"frequency_cm-1": 313, "symmetry": "Ag", "relative_intensity": null, "raman_active": true, "kinetic_energy": "O 91%"}, {"frequency_cm-1": 315, "symmetry": "Bu (⊥ b)", "relative_intensity": 4, "raman_active": false, "kinetic_energy": "O 75%, Ir 20%"}, {"frequency_cm-1": 326, "symmetry": "Au (∥ b)", "relative_intensity": 13, "raman_active": false, "kinetic_energy": "O 84%"}, {"frequency_cm-1": 327, "symmetry": "Bu (⊥ b)", "relative_intensity": 10, "raman_active": false, "kinetic_energy": "O 87%"}, {"frequency_cm-1": 332, "symmetry": "Ag", "relative_intensity": null, "raman_active": true, "kinetic_energy": "O 90%"}, {"frequency_cm-1": 332, "symmetry": "Bg", "relative_intensity": null, "raman_active": true, "kinetic_energy": "O 90%"}, {"frequency_cm-1": 348, "symmetry": "Bu (⊥ b)", "relative_intensity": 6, "raman_active": false, "kinetic_energy": "O 97%"}, {"frequency_cm-1": 349, "symmetry": "Au (∥ b)", "relative_intensity": 4, "raman_active": false, "kinetic_energy": "O 99%"}, {"frequency_cm-1": 353, "symmetry": "Ag", "relative_intensity": null, "raman_active": true, "kinetic_energy": "O 99%"}, {"frequency_cm-1": 380, "symmetry": "Ag", "relative_intensity": null, "raman_active": true, "kinetic_energy": "O 96%"}, {"frequency_cm-1": 407, "symmetry": "Bu (⊥ b)", "relative_intensity": 22, "raman_active": false, "kinetic_energy": "O 90%"}, {"frequency_cm-1": 437, "symmetry": "Bg", "relative_intensity": null, "raman_active": true, "kinetic_energy": "O 99%", "motion": "stretches Ir–O"}, {"frequency_cm-1": 451, "symmetry": "Bu (⊥ b)", "relative_intensity": 45, "raman_active": false, "kinetic_energy": "O 90%"}, {"frequency_cm-1": 479, "symmetry": "Ag", "relative_intensity": null, "raman_active": true, "kinetic_energy": "O 92%"}, {"frequency_cm-1": 494, "symmetry": "Bg", "relative_intensity": null, "raman_active": true, "kinetic_energy": "O 100%", "motion": "stretches Ir–O"}, {"frequency_cm-1": 498, "symmetry": "Au (∥ b)", "relative_intensity": 8, "raman_active": false, "kinetic_energy": "O 94%", "motion": "stretches Ir–O"}, {"frequency_cm-1": 513, "symmetry": "Bu (⊥ b)", "relative_intensity": 20, "raman_active": false, "kinetic_energy": "O 93%", "motion": "stretches Ir–O"}, {"frequency_cm-1": 515, "symmetry": "Ag", "relative_intensity": null, "raman_active": true, "kinetic_energy": "O 92%", "motion": "stretches Ir–O"}, {"frequency_cm-1": 527, "symmetry": "Bg", "relative_intensity": null, "raman_active": true, "kinetic_energy": "O 90%", "motion": "stretches Ir–O"}, {"frequency_cm-1": 538, "symmetry": "Ag", "relative_intensity": null, "raman_active": true, "kinetic_energy": "O 97%", "motion": "stretches Ir–O"}, {"frequency_cm-1": 569, "symmetry": "Bu (⊥ b)", "relative_intensity": 35, "raman_active": false, "kinetic_energy": "O 94%", "motion": "stretches Ir–O"}, {"frequency_cm-1": 572, "symmetry": "Au (∥ b)", "relative_intensity": 2, "raman_active": false, "kinetic_energy": "O 94%", "motion": "stretches Ir–O"}, {"frequency_cm-1": 580, "symmetry": "Au (∥ b)", "relative_intensity": 100, "raman_active": false, "kinetic_energy": "O 95%", "motion": "stretches Ir–O"}, {"frequency_cm-1": 587, "symmetry": "Bu (⊥ b)", "relative_intensity": 4, "raman_active": false, "kinetic_energy": "O 94%", "motion": "stretches Ir–O"}, {"frequency_cm-1": 592, "symmetry": "Ag", "relative_intensity": null, "raman_active": true, "kinetic_energy": "O 94%", "motion": "stretches Ir–O"}, {"frequency_cm-1": 595, "symmetry": "Bu (⊥ b)", "relative_intensity": 72, "raman_active": false, "kinetic_energy": "O 95%", "motion": "stretches Ir–O"}, {"frequency_cm-1": 633, "symmetry": "Ag", "relative_intensity": null, "raman_active": true, "kinetic_energy": "O 99%", "motion": "stretches Ir–O"}, {"frequency_cm-1": 663, "symmetry": "Bu (⊥ b)", "relative_intensity": 14, "raman_active": false, "kinetic_energy": "O 98%", "motion": "stretches Ir–O"}, {"frequency_cm-1": 678, "symmetry": "Bu (⊥ b)", "relative_intensity": 26, "raman_active": false, "kinetic_energy": "O 94%", "motion": "stretches Ir–O"}, {"frequency_cm-1": 728, "symmetry": "Ag", "relative_intensity": null, "raman_active": true, "kinetic_energy": "O 99%", "motion": "stretches Ir–O"}, {"frequency_cm-1": 760, "symmetry": "Ag", "relative_intensity": null, "raman_active": true, "kinetic_energy": "O 98%", "motion": "stretches Ir–O"}]}}, "ground_state": {"method": "r²SCAN", "program": "dft", "energy_above_hull_meV_per_atom": 16, "magnetic_order": "ferromagnetic"}, "notes_on_the_results": {"notes": ["In r²SCAN the gap is under 0.3 eV, so the crystal was relaxed again in PBEsol+U, with a U of 2.5 eV on Ir. These results are for that crystal, and the structure that is given is the one from which it began. The new cell is 1.5% smaller, and its gap on the k-mesh is 0.31 eV.", "No line or strength counts as a value, since the structure is unstable.", "The Born charges, as means over directions and each element's atoms, are 2.86 for Ba, 4.17 for In, 4.95 for Ir and −2.47 for O. A line's dipole needn't follow from the mean Born charges, since their principal values run from 2.06 to 3.40 for Ba, from 3.35 to 5.23 for In, from 3.88 to 6.35 for Ir and from −4.88 to −0.97 for O.", "An imaginary frequency means that in PBEsol+U the crystal would distort along that vibration. Moving the atoms along the vibration at 89i cm⁻¹ would lower the space group to P-1.", "Spin–orbit coupling closes the gap in r²SCAN, so these values, which leave it out, may be far off.", "The remaining notes are on the crystal's structure and ground state.", "The crystal's relaxation began in space group P-3m1 with 30 atoms in the primitive cell, and didn't keep that symmetry.", "The crystal lies 16 meV per atom above another structure of this formula, one from Alexandria in space group Fm-3m.", "Without a U, the gap in r²SCAN of a compound with moments on an open d shell can be several times too narrow.", "By the formula's charges, its Ir has four 5d electrons, and in an octahedron spin–orbit coupling usually leaves such an ion with no moment (J = 0). So the real crystal may well have no moments on Ir, and no order of them. In our tests K₂OsBr₆ and Ba₂YIrO₆ kept their moments even with the coupling, though both are really non-magnetic (Warzanowski et al., doi:10.1103/PhysRevB.108.125120, 2023; and Hammerath et al., arXiv:1707.06027, 2017)."]}, "run_times": {"this_property": ["PBEsol+U single point, 9 runs (spin-polarised): from 23 s (60 atoms, 15 k-points) to 85 s (60 atoms, 64 k-points) on 16 vCPUs (AMD EPYC), summing to 6.9 min.", "PBEsol+U search for the lowest filling of the orbitals (60 atoms, 6 k-points, spin-polarised, light settings): 15 min on 16 vCPUs (AMD EPYC).", "PBEsol+U relaxation (60 atoms, 25 k-points, spin-polarised, 6 steps): 70 s on 16 vCPUs (AMD EPYC).", "PBEsol+U single point with band energies, 2 runs (30 atoms, 120 k-points, spin-polarised): 42 s (bands at 47 k-points) and 51 s (bands at 106 k-points) on 16 vCPUs (AMD EPYC).", "PBEsol+U DFPT Γ-point phonons, permittivity and Born charges with their ground state (30 atoms, 120 k-points, further k-points of its own for the field's response, spin-polarised): 33 min on 16 vCPUs (AMD EPYC).", "Together these used 15 vCPU-hours."]}}